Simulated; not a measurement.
{"formula": "Zr8C4O3", "space_group": "C2/m", "property": "electric field gradients and quadrupole couplings", "method": {"name": "r²SCAN", "program": "dft", "known_error": "In our tests on 74 crystals, 83 quadrupole couplings of various elements lay typically 10% from the measured ones, and within 25% four times in five, though small ones can be far off."}, "notes": ["The gradients are for atoms at rest. Vzz is the tensor's principal value of largest size. A coupling is the size of eQVzz/h, for the isotope's tabulated quadrupole moment Q (Stone, IAEA, INDC(NDS)-0833, 2021). A site's number counts its element's sites in the structure's order."], "caution": "Some of these results are doubtful; see the notes after them.", "values": {"sites": {"Zr1": {"Vzz_1e21_V_per_m2": 15.4, "asymmetry": 0.73, "isotope": "91Zr", "quadrupole_coupling_size_MHz": 65.7, "highest_NQR_line_MHz": 18.2}, "Zr2": {"Vzz_1e21_V_per_m2": -13.5, "asymmetry": 0.88, "isotope": "91Zr", "quadrupole_coupling_size_MHz": 57.3, "highest_NQR_line_MHz": 15.4}, "Zr3": {"Vzz_1e21_V_per_m2": -8.52, "asymmetry": 0.38, "isotope": "91Zr", "quadrupole_coupling_size_MHz": 36.3, "highest_NQR_line_MHz": 10.6}, "Zr4": {"Vzz_1e21_V_per_m2": 10.8, "asymmetry": 0.48, "isotope": "91Zr", "quadrupole_coupling_size_MHz": 46.1, "highest_NQR_line_MHz": 13.3}, "C1": {"Vzz_1e21_V_per_m2": 0.3, "asymmetry": 1.0}, "C2": {"Vzz_1e21_V_per_m2": 0.41, "asymmetry": 0.0}, "C3": {"Vzz_1e21_V_per_m2": -0.44, "asymmetry": 0.65}, "O1": {"Vzz_1e21_V_per_m2": 0.83, "asymmetry": 0.85, "Vzz_axis": "along b (towards a neighbouring Zr)", "isotope": "17O", "quadrupole_coupling_size_MHz": 0.512, "highest_NQR_line_MHz": 0.139}, "O2": {"Vzz_1e21_V_per_m2": 0.8, "asymmetry": 0.44, "Vzz_axis": "at 38° to its shortest bond (to Zr)", "isotope": "17O", "quadrupole_coupling_size_MHz": 0.495, "highest_NQR_line_MHz": 0.143}}}, "structure": {"cell": {"a": 9.28, "b": 9.328, "c": 6.559, "beta": 134.75}, "sites": [["Zr", "4g", 0, 0.2428, 0], ["Zr", "4h", 0, 0.2594, 0.5], ["Zr", "4i", 0.2472, 0, 0.0016], ["Zr", "4i", 0.2476, 0, 0.4841], ["C", "2a", 0, 0, 0], ["C", "2d", 0, 0.5, 0.5], ["C", "4e", 0.25, 0.25, 0], ["O", "2c", 0, 0, 0.5], ["O", "4f", 0.25, 0.25, 0.5]], "relaxed_in": "r²SCAN", "starting_structure": "a calculated one from the Alexandria database"}, "ground_state": {"method": "r²SCAN", "program": "dft", "energy_above_hull_meV_per_atom": 50, "magnetic_order": "none"}, "notes_on_the_results": {"notes": ["At O2, a coarser mesh of k-points changes the gradient by 5%.", "By Löwdin's projections, O1's p orbital along the axis of Vzz holds 1.66 electrons, and the two across it 1.67 each on average; O2's p orbital along the axis of Vzz holds 1.65 electrons, and the two across it 1.66 each on average. These counts move charge from anions to cations, so they compare only between sites with like neighbours, and to about 0.03 electron. In our tests an imbalance of under 0.2 electron followed the gradient poorly.", "At Zr1, Zr2, Zr3, Zr4, C1, C2 and C3, a coarser mesh of k-points may change the gradient by up to a quarter, or by 0.04 × 10²¹ V/m² where it is small.", "Where the asymmetry is near 1, Vzz's sign and axis say little."]}, "run_times": {"this_property": ["r²SCAN single point with electric field gradients, 2 runs (15 atoms): 12 s (432 k-points) and 21 s (10×10×10 k-mesh) on 16 vCPUs.", "r²SCAN single point (15 atoms, 432 k-points): 16 s on 16 vCPUs (AMD EPYC).", "Together these used 13 vCPU-minutes."]}}